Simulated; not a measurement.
{"formula": "HgBeS2", "space_group": "Cm", "property": "Pockels effect", "method": {"name": "r²SCAN perturbation theory for χ⁽²⁾, the Raman tensors, the Born charges and the vibrations at Γ, in a clamped cell at 0 K and at low optical frequency", "program": "The DFT code, with our own scripts for combining those by Veithen, Gonze and Ghosez's formula", "known_error": "In our tests on three crystals whose gaps in r²SCAN are under 1.5 eV, CdSe's r was 0.9 times the measured one, GaAs's 1.4 times, and CuCl's had the wrong sign."}, "notes": ["r is in Voigt's notation, with x along a, y along b and z normal to both. Symmetry gives the entries that aren't listed, and all change sign in the inverted crystal.", "Each largest value is over all polarisations of the light and directions of the field. The field's sense, which isn't given, is the one that makes r positive, and its parts' signs follow that.", "A field E changes the refractive index n by −n³rE/2.", "The electrons' and the ions' parts are given for the six largest entries only.", "The tests that give the known error had no compound of Hg.", "The values leave out spin–orbit coupling.", "The remaining notes are on the crystal's structure and ground state.", "The gap in r²SCAN is typically 20 to 30% too narrow, by our tests."], "values": {"largest_r_pm_per_V": 10.3, "largest_n3r_pm_per_V": 182, "largest_n3r_over_the_permittivity_along_the_field_pm_per_V": 10.5, "of_the_largest_r": {"light_polarised": "at θ = 49° from z and φ = 71° from x", "field": "at θ = 89° from z and φ = 80° from x", "electrons_part_pm_per_V": 1.53, "ions_part_pm_per_V": 8.76, "clamped_permittivity_along_the_field": 17.5, "vibrations_that_give_most": [{"frequency_cm-1": 63, "part_pm_per_V": 9.37, "kinetic_energy": "61% on S, 23% on Hg and 15% on Be"}]}, "of_the_largest_n3r_over_the_permittivity": {"light_polarised": "at θ = 44° from z and φ = 79° from x", "field": "at θ = 89° from z and φ = 65° from x", "refractive_index": 2.618, "r_pm_per_V": 9.97, "electrons_part_pm_per_V": 1.56, "ions_part_pm_per_V": 8.41, "clamped_permittivity_along_the_field": 17.0, "vibrations_that_give_most": [{"frequency_cm-1": 63, "part_pm_per_V": 8.56, "kinetic_energy": "61% on S, 23% on Hg and 15% on Be"}]}, "r_pm_per_V": {"r42": 9.13, "r11": -6.59, "r62": 4.48, "r31": 3.55, "r21": 3.12, "r51": -2.84, "r33": -2.71, "r53": 2.07, "r23": 1.49, "r13": -0.62}, "electrons_parts_pm_per_V": {"r42": 1.05, "r11": -2.72, "r62": 1.26, "r31": 1.39, "r21": 1.23, "r51": -1.19}, "ions_parts_pm_per_V": {"r42": 8.08, "r11": -3.87, "r62": 3.22, "r31": 2.16, "r21": 1.89, "r51": -1.65}, "refractive_indices_for_light_polarised": {"at θ = 84° from z and φ = 0° from x": 2.526, "along b": 2.546, "at θ = 6° from z and φ = 180° from x": 2.701}}, "structure": {"cell": {"a": 12.43, "b": 3.705, "c": 6.781, "beta": 98.11}, "sites": [["Hg", "2a", 0, 0, 0], ["Hg", "2a", 0.2387, 0, 0.713], ["Be", "2a", 0.4894, 0, 0.4629], ["Be", "2a", 0.7501, 0, 0.2336], ["S", "2a", 0.2088, 0, 0.075], ["S", "2a", 0.4451, 0, 0.7473], ["S", "2a", 0.66, 0, 0.4761], ["S", "2a", 0.9224, 0, 0.3217]], "relaxed_in": "r²SCAN", "starting_structure": "a calculated one from the Alexandria database"}, "ground_state": {"method": "r²SCAN", "program": "dft", "energy_above_hull_meV_per_atom": 78, "magnetic_order": "none"}, "notes_on_the_results": {"notes": ["The electrons' response keeps r²SCAN's own gap, which is about 1.5 eV on its k-mesh, though a mesh can miss the band edges. The cell is clamped, as above its acoustic resonances, so the part that a piezoelectric strain adds is left out.", "An assumed error of 0.06 eV/Å² in the force constants could change the largest r by about 1.45 pm/V.", "The product n³r is largest for about the same light and field as r.", "An assumed error of 0.06 eV/Å² in the force constants could change the r in the largest n³r over the permittivity by about 1.36 pm/V."]}, "run_times": {"this_property": ["r²SCAN DFPT Raman tensors and χ⁽²⁾ with their ground state (8 atoms, 144 k-points, 1,183-point k-mesh for the density and further k-points of its own for the field's response): 6.2 min on 16 vCPUs (Intel Xeon).", "r²SCAN DFPT Γ-point phonons, permittivity and Born charges with their ground state (8 atoms, 162 k-points, further k-points of its own for the field's response): 2.8 min on 16 vCPUs (Intel Xeon).", "Together these used 2.4 vCPU-hours."]}}